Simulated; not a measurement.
{"formula": "Mg4CdTe5", "space_group": "P3m1", "property": "band gap under pressure", "method": {"name": "r²SCAN+rVV10, from cells of slightly less and more volume with the shape and atoms relaxed, at 0 K", "program": "dft", "known_error": "In our tests of r²SCAN on nine mostly stiff crystals without moments, the gap's dE/d ln V was on average 1.0 eV from the measured one and its dE/dP 7 meV per GPa, though a soft crystal's error per GPa can be many times that."}, "notes": ["The slopes leave out spin–orbit coupling, which can change them.", "The remaining notes are on the crystal's structure and ground state.", "The gap in r²SCAN+rVV10 is typically 20 to 30% too narrow, by our tests.", "With spin–orbit coupling a gap in r²SCAN+rVV10 is usually too narrow, so it needn't be nearer the real one than the gap without."], "caution": "The crystal's structure or ground state is in some doubt; see the notes after the results.", "structure": {"cell": {"a": 4.57, "c": 37.234}, "sites": [["Mg", "1a", 0, 0, 0], ["Mg", "1a", 0, 0, 0.199], ["Mg", "1a", 0, 0, 0.3981], ["Mg", "1a", 0, 0, 0.5997], ["Mg", "1a", 0, 0, 0.8012], ["Mg", "1b", "1/3", "2/3", 0.0995], ["Mg", "1b", "1/3", "2/3", 0.2986], ["Mg", "1b", "1/3", "2/3", 0.9005], ["Cd", "1b", "1/3", "2/3", 0.498], ["Cd", "1b", "1/3", "2/3", 0.6995], ["Te", "1a", 0, 0, 0.124], ["Te", "1a", 0, 0, 0.323], ["Te", "1a", 0, 0, 0.5247], ["Te", "1a", 0, 0, 0.7261], ["Te", "1a", 0, 0, 0.925], ["Te", "1b", "1/3", "2/3", 0.0245], ["Te", "1b", "1/3", "2/3", 0.2235], ["Te", "1b", "1/3", "2/3", 0.4221], ["Te", "1b", "1/3", "2/3", 0.6236], ["Te", "1b", "1/3", "2/3", 0.8254]], "relaxed_in": "r²SCAN+rVV10", "starting_structure": "a calculated one from the Alexandria database"}, "values": {"gap_slope_with_pressure_meV_per_GPa": 83.2, "gap_slope_with_log_volume_eV": -3.27, "least_direct_gap_slope_with_log_volume_eV": -3.27, "hydrostatic_bulk_modulus_GPa": 39.2}, "ground_state": {"method": "r²SCAN+rVV10", "program": "dft", "energy_above_hull_meV_per_atom": 1, "band_gap_eV": 2.13, "band_gap_with_spin_orbit_eV": 1.87, "magnetic_order": "none"}, "notes_on_the_results": {"notes": ["With 2% less and more volume (steps of 0.02 in ln V), and the shape and atoms relaxed, the pressure changes by +0.82 and −0.75 GPa, which is a bulk modulus of 39.2 GPa. Each 1% of volume changes a by 0.34% and c by 0.33%.", "The r²SCAN+rVV10 gap changes by +65 meV when squeezed and by −65 meV when stretched, so dE/d ln V is −3.27 eV and dE/dP is 83.2 meV per GPa.", "The gap stays direct, so the least direct gap has nearly the same slope.", "The remaining notes are on the crystal's structure and ground state.", "The ground state's band edges weren't searched for again with spin–orbit coupling, so its gap with that may be too wide."]}, "run_times": {"this_property": ["r²SCAN+rVV10 relaxation in a fixed cell, 5 runs (20 atoms, 64 k-points): from 18 s (1 step) to 48 s (5 steps) on 16 vCPUs (AMD EPYC), summing to 2.5 min.", "r²SCAN+rVV10 single point with band energies, 3 runs (20 atoms, 25 k-points, bands at 20 k-points): 17 to 19 s each on 16 vCPUs (AMD EPYC), summing to 55 s.", "Together these used 55 vCPU-minutes."]}}